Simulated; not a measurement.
{"formula": "CuAu8Sn2", "space_group": "Immm", "property": "Mössbauer parameters", "of": {"nucleus": "197Au"}, "method": {"name": "r²SCAN", "program": "dft", "known_error": "Those of linear gold(I) were 11 to 38% too small, and those of square-planar gold(III) up to 1.9 mm/s off, most of all where the measured one is near zero."}, "notes": ["Spin–orbit coupling is left out, which can move the gradients at and beside Au and Sn. In our tests it moved some heavy elements' by next to nothing, and Bi's in Bi₂Se₃ by over half."], "caution": "Some of these results are doubtful; see the notes after them.", "values": {"sites": {"Au1": {"isomer_shift_mm_per_s": null, "quadrupole_splitting_mm_per_s": 1.18, "Vzz_1e21_V_per_m2": 11.0, "asymmetry": 0.22, "Vzz_axis": "along b"}, "Au2": {"isomer_shift_mm_per_s": null, "quadrupole_splitting_mm_per_s": 0.37, "Vzz_1e21_V_per_m2": 3.18, "asymmetry": 0.77, "Vzz_axis": "along a"}, "Au3": {"isomer_shift_mm_per_s": null, "quadrupole_splitting_mm_per_s": 1.07, "Vzz_1e21_V_per_m2": 9.89, "asymmetry": 0.3, "Vzz_axis": "at 83° to its shortest bond (to Cu)"}}}, "structure": {"cell": {"a": 4.253, "b": 7.639, "c": 12.829}, "sites": [["Cu", "2a", 0, 0, 0], ["Au", "4h", 0, 0.2875, 0.5], ["Au", "4j", 0.5, 0, 0.1915], ["Au", "8l", 0, 0.2421, 0.1473], ["Sn", "4i", 0, 0, 0.3538]], "relaxed_in": "r²SCAN", "starting_structure": "a calculated one from the Alexandria database"}, "ground_state": {"method": "r²SCAN", "program": "dft", "energy_above_hull_meV_per_atom": 41, "magnetic_order": "none"}, "notes_on_the_results": {"notes": ["The parameters are for atoms at rest. Velocities are for the γ ray of 77.3 keV. The splitting has the sign of eQVzz, for the ground level's tabulated quadrupole moment Q of +547 mb (Stone, IAEA, INDC(NDS)-0833, 2021). A site's number counts its element's sites in the structure's order.", "At Au1 the isomer shift comes out as +0.93 mm/s.", "At Au2 the isomer shift comes out as +0.16 mm/s.", "At Au2, a coarser mesh of k-points changes the quadrupole splitting by 0.03 mm/s.", "At Au3 the isomer shift comes out as +1.19 mm/s.", "By Löwdin's projections in the DFT code, Au1's d orbitals hold 9.72 electrons, and dxy + dx²−y² − (dxz + dyz)/2 − dz² is +0.01, with z along the axis of Vzz; Au2's d orbitals hold 9.73 electrons, and dxy + dx²−y² − (dxz + dyz)/2 − dz² is +0.01, with z along the axis of Vzz; Au3's d orbitals hold 9.73 electrons, and dxy + dx²−y² − (dxz + dyz)/2 − dz² is −0.02, with z along the axis of Vzz. These counts move charge from anions to cations, so they compare only between sites with like neighbours, and to about 0.03 electron. A positive imbalance makes Vzz more positive, but uneven p orbitals, which aren't counted, often outweigh it.", "The isomer shift is against a source in Pt, from the density at the nucleus by a straight line that is fitted to the measured shifts of 12 sites. It misses those by nearly a fifth of their range, so the shift isn't given as a value."]}, "run_times": {"this_property": ["r²SCAN single point with electric field gradients (11 atoms, 960 k-points): 3.3 min on 4 vCPUs (Intel Xeon).", "r²SCAN single point with electric field gradients on a coarser k-mesh as a check (11 atoms, 480 k-points): 75 s on 4 vCPUs (Intel Xeon).", "r²SCAN single point (11 atoms, 480 k-points): 17 s on 16 vCPUs (AMD EPYC).", "Together these used 23 vCPU-minutes."]}}